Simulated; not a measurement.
{"formula": "Mn2FeAlO6", "space_group": "P1", "property": "effective masses", "method": {"name": "r²SCAN+U without spin–orbit coupling or phonons, as the bare bands' conductivity masses, averaged over each edge's carriers at 300 K", "program": "Our DFT code and BoltzTraP2 26.3.1", "known_error": "We have no test on magnets, whose masses depend strongly on the functional and the U."}, "notes": ["A carrier's mass is the harmonic mean over directions.", "The distance to the next band is the least at one k-point, among the states within 0.1 eV of the edge.", "A density-of-states mass is that of one band with both spins which would hold as many carriers.", "The moments are held in their order, which a real crystal may have lost at 300 K. Another order, even of nearly the same energy, can halve or double a heavy mass.", "These masses can depend strongly on the U, and with the same U two codes differed by a quarter in one of our tests. Real carriers in such a crystal may hop as small polarons, which are left out.", "Coordinates of k are in the reciprocal axes of the conventional cell.", "The remaining notes are on the crystal's structure and ground state.", "In our tests on oxides, the gap in r²SCAN with a U missed measured ones by 0.5 eV on average, and was about as often too wide as too narrow.", "r²SCAN+U can choose the wrong magnetic order, or give one to a crystal that really has none."], "caution": "Some of these results are doubtful; see the notes after them.", "structure": {"cell": {"a": 4.959, "b": 5.019, "c": 5.295, "alpha": 64.91, "beta": 62.47, "gamma": 60.37}, "sites": [["Mn", "1a", 0, 0, 0], ["Mn", "1a", 0.5028, 0.5009, 0.4863], ["Fe", "1a", 0.7117, 0.7158, 0.8729], ["Al", "1a", 0.1971, 0.2043, 0.3928], ["O", "1a", 0.1113, 0.4195, 0.6695], ["O", "1a", 0.2864, 0.9336, 0.1867], ["O", "1a", 0.401, 0.8108, 0.6867], ["O", "1a", 0.5812, 0.29, 0.2014], ["O", "1a", 0.8166, 0.0947, 0.6999], ["O", "1a", 0.9038, 0.5673, 0.2156]], "relaxed_in": "r²SCAN+U (U = 1.7 eV on Mn and 2.5 eV on Fe)", "starting_structure": "a calculated one from the Alexandria database"}, "values": {"electron_mass_mₑ": 1.8, "electron_masses_by_direction_mₑ": {"at 19° from [011]": 1.1, "at 16° from the normal to the bc plane": 2.0, "at 14° from [01−1]": 4.1}, "electron_density_of_states_mass_mₑ": 1.9, "effective_density_of_conduction_states_at_300_K_per_cm3": 6.4e+19, "conduction_bottom_at": "near k = (0.63, 0.28, 0.34)", "distance_to_the_next_conduction_band_of_its_spin_eV": 0.68, "distance_to_the_conduction_bottom_of_the_other_spin_eV": 2.32, "hole_mass_mₑ": 2.1, "hole_masses_by_direction_mₑ": {"at 25° from [01−1]": 0.93, "at 2° from [011]": 4.5, "at 23° from [10−1]": 6.0}, "hole_density_of_states_mass_mₑ": 3.0, "effective_density_of_valence_states_at_300_K_per_cm3": 1.3e+20, "valence_top_at": "near k = (−0.27, 0.31, 0.27)", "distance_to_the_next_valence_band_of_its_spin_eV": 0.48, "distance_to_the_valence_top_of_the_other_spin_eV": 1.44}, "ground_state": {"method": "r²SCAN+U", "program": "our DFT code", "energy_above_hull_meV_per_atom": 50, "magnetic_order": "ferrimagnetic"}, "repeats": [{"of": "a calculation of effective masses", "report": ["Carrier masses, on the structure that our DFT code relaxed, by BoltzTraP2 on VASP's bands in r²SCAN+U without spin–orbit coupling, whose gap is 0.53 eV. They are averaged over the carriers in all of a band edge's valleys at 300 K, with one relaxation time. Below, k is in the reciprocal axes of the conventional cell.", "Electrons, whose edge lies at a point near k = (0.63, 0.28, 0.34): 1.08 mₑ at 19° from [011], 2.10 at 17° from the normal to the bc plane and 4.82 at 13° from [01−1], with a harmonic mean of 1.87. Their density-of-states mass, that of one band with both spins which would hold as many carriers as all their valleys do, is 2.01 mₑ. At the edge's own wavevector, the next band of its spin lies 0.81 eV higher. Among the states within 0.1 eV of the edge, that vertical distance falls to about 0.63 eV. The other spin's edge lies about 2.18 eV higher.", "Holes, whose edge lies at a point near k = (−0.25, 0.33, 0.28): 0.99 mₑ at 25° from the normal to the ac plane, 4.68 at 10° from [011] and 6.25 at 26° from the normal to the bc plane, with a harmonic mean of 2.17. Their density-of-states mass, that of one band with both spins which would hold as many carriers as all their valleys do, is 3.09 mₑ. At the edge's own wavevector, the next band of its spin lies 0.89 eV lower. Among the states within 0.1 eV of the edge, that vertical distance falls to about 0.49 eV. The other spin's edge lies about 1.48 eV lower.", "Each run chooses its own uniform k-mesh, which here has 560 points, so part of any difference from another run may be the mesh's.", "These masses can depend strongly on the U, and with the same U two codes differed by a quarter in one of our tests. Real carriers in such a crystal may hop as small polarons, which are left out.", "VASP can't search for the lowest filling of the d orbitals, so it was started from the one that our DFT code found, and kept that."], "run_times": {"this_calculation": ["Our DFT code, r²SCAN+U single point, 3 runs (10 atoms, spin-polarised): from 15 s (60 k-points, light settings) to 25 s (100 k-points) on 4 vCPUs (AMD EPYC), summing to 63 s.", "Our DFT code, r²SCAN+U single point (10 atoms, 448 k-points, spin-polarised): 22 s on 16 vCPUs (AMD EPYC).", "Our DFT code, r²SCAN+U search for the lowest filling of the orbitals, 2 runs (10 atoms, 3×3×3 k-mesh, spin-polarised, light settings): 13 to 15 s each on 4 vCPUs (AMD EPYC).", "BoltzTraP2, band interpolation and Boltzmann transport (10 atoms, 3 bands, 783 irreducible k-points): 23 s on 4 vCPUs (AMD EPYC)."]}}], "notes_on_the_results": {"notes": ["The gap of these bands, 0.43 eV, is well under HSE06's, 1.77, but HSE06 can overstate the gaps of such compounds, so either may be the nearer.", "The real crystal may be a metal, without these band edges."]}, "run_times": {"this_property": ["Our DFT code, r²SCAN+U single point with band energies, 6 runs (10 atoms, 448 k-points, spin-polarised): from 19 s (bands at 2 k-points) to 37 s (bands at 282 k-points) on 16 vCPUs (AMD EPYC), summing to 3.0 min.", "BoltzTraP2, band interpolation and Boltzmann transport (10 atoms, 3 bands, 799 irreducible k-points): 29 s on 4 vCPUs (AMD EPYC).", "Together these used 49 vCPU-minutes."]}}